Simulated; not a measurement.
{"formula": "Sr6CuZn5", "space_group": "Cmmm", "property": "relaxed structure and formation energy", "method": {"name": "r²SCAN", "program": "dft", "known_error": "On alloys and other crystals with few anions or none in our tests, it missed measured formation enthalpies by 0.05 eV per atom and volumes by 1.5% on average. Its competing phases and elements may have used any of our builds. Put on one zero, their energies agreed within 0.13 meV per atom in nine of ten, but about one magnetic run in fifty ended in another state."}, "notes": ["A learned potential took the relaxation's first steps, and DFT finished it. No distortion of lower symmetry was looked for, except any that an order of spins or orbitals brings, so the crystal may be unstable against one.", "The hull is built from a list of measured and predicted phases of these elements, in the same method. Most of those were relaxed by a learned potential and then loosely by DFT, which in a few left the potential's cell as it was.", "In our tests the cohesive energies of 22 transition metals missed by 0.4 eV per atom on average, and a compound carries its elements' errors in proportion.", "The states at the Fermi level are averaged over about 0.1 eV.", "A label such as Sr1 counts that element's sites, in the structure's order.", "The formation energy is relative to fcc Sr (ferromagnetic in r²SCAN, unlike the real metal; the moments lower that metal by about 8 meV per Sr atom), fcc Cu and hcp Zn.", "Our list of phases has no other structure of this formula, so none was compared."], "values": {"formation_energy_eV_per_atom": -0.112, "energy_above_hull_meV_per_atom": 68, "cohesive_energy_eV_per_atom": 1.95, "band_gap_eV": 0.0, "states_at_fermi_level_per_eV_per_atom": 0.65, "unenhanced_sommerfeld_coefficient_mJ_per_K2_per_mol_of_atoms": 1.53, "density_g_per_cm3": 4.4, "volume_Å3_per_atom": 28.79, "magnetic_order": "none", "dimensions_of_bonding": 3, "is_polar": false, "nearest_neighbours_Å": {"Sr–Zn": 3.29, "Sr–Cu": 3.31}, "neighbours": {"Sr1": "2 Cu at 3.33 Å, 6 Zn (4 at 3.36 and 2 at 3.40 Å) and 6 Sr (1 at 3.79, 4 at 3.84 and 1 at 3.93 Å)", "Sr2": "7 Zn at 3.29 to 3.38 Å, 1 Cu at 3.31 Å and 6 Sr at 3.83 to 3.91 Å", "Cu": "8 Sr (4 at 3.31 and 4 at 3.33 Å) [cube]", "Zn1": "8 Sr (4 at 3.32 and 4 at 3.36 Å)", "Zn2": "8 Sr (2 at 3.29, 4 at 3.34 and 2 at 3.40 Å)", "Zn3": "8 Sr (4 at 3.35, 2 at 3.36 and 2 at 3.38 Å)"}, "shortest_distances_of_other_pairs_Å": {"Zn–Zn": 3.74, "Cu–Zn": 3.86}, "lowest_mixture_of_other_formulas": [{"formula": "SrZn", "space_group": "Pnma", "share_of_atoms": 0.833, "formation_energy_eV_per_atom": -0.201, "structure_is_from": "the Materials Project"}, {"formula": "SrCu", "space_group": "P6_3/mmc", "share_of_atoms": 0.167, "formation_energy_eV_per_atom": -0.076, "structure_is_from": "the Materials Project"}], "energy_above_that_mixture_meV_per_atom": 68}, "structure": {"cell": {"a": 5.464, "b": 16.385, "c": 7.719}, "sites": [["Sr", "4k", 0, 0, 0.2455], ["Sr", "8n", 0, 0.3355, 0.2484], ["Cu", "2b", 0.5, 0, 0], ["Zn", "2c", 0.5, 0, 0.5], ["Zn", "4i", 0, 0.1722, 0], ["Zn", "4j", 0, 0.1665, 0.5]], "relaxed_in": "r²SCAN", "before_relaxation": {"source": "a calculated one from the Alexandria database", "space_group": "Cmmm", "cell": {"a": 5.523, "b": 16.607, "c": 7.691}, "sites": [["Sr", "4k", 0, 0, 0.2458], ["Sr", "8n", 0, 0.3356, 0.2484], ["Cu", "2b", 0.5, 0, 0], ["Zn", "2c", 0.5, 0, 0.5], ["Zn", "4i", 0, 0.1706, 0], ["Zn", "4j", 0, 0.1665, 0.5]]}}, "notes_on_the_results": {"notes": ["No lower state came from starting with parallel or opposed spins."]}, "run_times": {"relaxation_and_ground_state": ["The learned potential PET-MAD, first guess at the structure, which DFT may not use (12 atoms): 10 s on 4 vCPUs (AMD EPYC).", "r²SCAN single point, 2 runs (12 atoms): 21 s (120 k-points, light settings) and 48 s (24 k-points, spin-polarised) on 4 vCPUs (Intel Xeon).", "r²SCAN single point, 9 runs (12 atoms): from 9 s to 30 s (both of those: 120 k-points, spin-polarised, light settings) on 16 vCPUs (Intel Xeon), summing to 2.4 min.", "r²SCAN relaxation (12 atoms, 144 k-points, 5 steps): 37 s on 16 vCPUs (Intel Xeon).", "r²SCAN single point with band energies (12 atoms, 144 k-points, bands at 116 k-points): 18 s on 16 vCPUs (Intel Xeon).", "Together these used 58 vCPU-minutes."]}}